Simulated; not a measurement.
{"formula": "BaAg2SnSe3S", "space_group": "P1", "property": "dielectric response", "method": {"name": "r²SCAN perturbation theory for the field, and r²SCAN+rVV10 finite displacements for the vibrations, at 0 K", "program": "dft", "known_error": "In our tests against measurements, in r²SCAN, electronic permittivities over 5, in transition metals' compounds, were typically 16% too high (12 crystals), and static ones under 20 in those compounds were 13% off (10, mostly measured at room temperature)."}, "notes": ["In our tests on crystals that have gaps under 1.5 eV and no Pb or Bi, the electronic permittivity was up to 40% off.", "The indices and the reflectance, at normal incidence, hold well below the gap and above the vibrations, and the polarisability is by Clausius and Mossotti's relation. A single permittivity is a mean over directions, and the single index and the reflectance follow from the mean electronic permittivity. The principal indices are listed lowest first, and the birefringence is their spread.", "Tensors have x along a and y in the plane of a and b, and a Born tensor is that of the atom at its site's listed position, with a row for each direction of the field. An element's sites are numbered in the structure's order.", "The listed frequencies are harmonic, at Γ and transverse, with each degenerate set given once. Stability away from Γ wasn't calculated.", "The static permittivity is for a cell that keeps its shape, so it leaves out any part from a piezoelectric strain.", "The values leave out spin–orbit coupling.", "The remaining notes are on the crystal's structure and ground state.", "r²SCAN+rVV10 puts Cu's and Ag's filled d levels too high, so such a compound's gap is typically 0.6 to 1.1 eV too narrow, and can close."], "caution": "Some of these results are doubtful; see the notes after them.", "values": {"static_permittivity": 12.5, "electronic_permittivity": 6.91, "ionic_permittivity": 5.61, "refractive_index": 2.63, "principal_refractive_indices": [2.471, 2.648, 2.757], "birefringence": 0.286, "reflectance_below_the_gap": 0.201, "electronic_polarisability_Å3_per_formula_unit": 34.2, "static_permittivity_tensor": [[12.7, -1.3, 1.1], [-1.3, 11.1, -0.6], [1.1, -0.6, 13.8]], "electronic_permittivity_tensor": [[6.82, -0.56, -0.22], [-0.56, 6.55, 0.19], [-0.22, 0.19, 7.35]], "born_charges_e": [{"site": "Ag1", "mean": 1.02, "tensor": [[0.86, -0.35, 0.07], [-0.33, 0.82, -0.07], [-0.05, 0.09, 1.38]]}, {"site": "Ag2", "mean": 1.1, "tensor": [[1.12, -0.38, -0.1], [-0.36, 0.98, 0.08], [-0.01, -0.02, 1.21]]}, {"site": "Ba", "mean": 2.82, "tensor": [[2.78, 0.14, 0.23], [0.12, 2.93, -0.19], [0.23, -0.16, 2.74]]}, {"site": "Sn", "mean": 3.0, "tensor": [[3.02, 0.16, -0.25], [0.16, 2.97, 0.23], [-0.32, 0.2, 3.0]]}, {"site": "Se1", "mean": -1.91, "tensor": [[-1.53, -0.14, 0.15], [-0.04, -1.76, -0.06], [0.01, 0.12, -2.44]]}, {"site": "Se2", "mean": -1.97, "tensor": [[-2.3, 0.22, -0.23], [0.27, -1.96, -0.11], [0.07, -0.18, -1.67]]}, {"site": "Se3", "mean": -1.91, "tensor": [[-1.83, -0.09, 0.04], [-0.2, -1.48, -0.1], [-0.12, -0.07, -2.43]]}, {"site": "S", "mean": -2.14, "tensor": [[-2.13, 0.44, 0.08], [0.37, -2.51, 0.23], [0.19, 0.03, -1.79]]}], "infrared_active_frequencies_cm-1": [36, 42, 46, 51, 63, 65, 74, 88, 102, 109, 110, 122, 143, 149, 158, 196, 208, 229, 237, 247, 337], "permittivity_that_each_adds": [0.25, 0.19, 0.29, 0.26, 0.92, 0.37, 0.1, 0.25, 0.03, 0.25, 0.52, 0.46, 0.12, 0.41, 0.18, 0.19, 0.01, 0.44, 0.16, 0.01, 0.19], "other_optical_frequencies_cm-1": [], "highest_polar_longitudinal_frequency_cm-1": 352}, "structure": {"cell": {"a": 6.548, "b": 6.554, "c": 6.588, "alpha": 114.93, "beta": 111.56, "gamma": 101.66}, "sites": [["Ag", "1a", 0, 0, 0], ["Ag", "1a", 0.3433, 0.345, 0.9649], ["Ba", "1a", 0.679, 0.1716, 0.4743], ["Sn", "1a", 0.172, 0.6846, 0.4747], ["Se", "1a", 0.2008, 0.7072, 0.8784], ["Se", "1a", 0.5437, 0.6413, 0.4636], ["Se", "1a", 0.8009, 0.3023, 0.0711], ["S", "1a", 0.156, 0.0539, 0.4882]], "relaxed_in": "r²SCAN+rVV10", "starting_structure": "a calculated one from the Open Quantum Materials Database"}, "ground_state": {"method": "r²SCAN+rVV10", "program": "dft", "energy_above_hull_meV_per_atom": 4, "magnetic_order": "none"}, "notes_on_the_results": {"notes": ["The least direct gap is only 0.76 eV in r²SCAN+rVV10, whose gaps are usually too narrow, so the electronic permittivity and the figures that grow with it may be too large. In our tests r²SCAN's ε∞ was 7% above measurement in GaAs, but 29% in Cu₂O, whose band edge has d states.", "Of the 5.61 that the ions add to the mean permittivity, 0.92 comes from the vibration at 63 cm⁻¹ (kinetic energy 56% Ag, 18% Ba and 15% Se), 0.52 from that at 110 cm⁻¹ (65% Se and 29% Ba) and 0.46 from that at 122 cm⁻¹ (55% Se, 23% Ba and 17% S). The lowest vibration that adds 0.1 or more is at 36 cm⁻¹ (54% Ag, 26% Ba and 18% Se), and adds 0.25. The polar vibrations' mean frequency, weighted by what each adds and taken over inverse squares, is 73 cm⁻¹.", "The lowest optical vibration's kinetic energy is 54% Ag, 26% Ba and 18% Se, and the highest one's 82% S and 17% Sn."]}, "run_times": {"this_property": ["r²SCAN+rVV10 finite-difference Γ-point phonons with their ground state (8 atoms, 6×6×6 k-mesh): 6.7 min on 16 vCPUs (AMD EPYC).", "r²SCAN DFPT permittivity and Born charges with their ground state (8 atoms, 6×6×6 k-mesh, further k-points of its own for the field's response): 2.2 min on 16 vCPUs (AMD EPYC).", "Together these used 2.4 vCPU-hours."]}}